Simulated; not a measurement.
{"formula": "MnTiO3", "space_group": "P-1", "property": "effective masses", "method": {"name": "r²SCAN+U without spin–orbit coupling or phonons, as the bare bands' conductivity masses, averaged over each edge's carriers at 300 K", "program": "The DFT code and BoltzTraP2 26.3.1"}, "notes": ["A carrier's mass is the harmonic mean over directions.", "The distance to the next band is the least at one k-point, among the states within 0.1 eV of the edge.", "The moments are held in their order, which a real crystal may have lost at 300 K. Another order, even of nearly the same energy, can halve or double a heavy mass.", "These masses can depend strongly on the U, and with the same U two codes differed by a quarter in one of our tests. Real carriers in such a crystal may hop as small polarons, which are left out.", "The remaining notes are on the crystal's structure and ground state.", "In our tests on oxides of divalent Mn or Ni, the gap in r²SCAN with a U was mostly too narrow, by up to 1.8 eV.", "r²SCAN+U can choose the wrong magnetic order, or give one to a crystal that really has none."], "caution": "Some of these results are doubtful; see the notes after them.", "values": {"electron_mass_mₑ": 4.7, "electron_masses_by_direction_mₑ": {"along a": 1.9, "along c": 13, "normal to the ac plane": 20}, "electron_density_of_states_mass_mₑ": 7.8, "effective_density_of_conduction_states_at_300_K_per_cm3": 5.4e+20, "distance_to_the_next_conduction_band_of_its_spin_eV": 0.0, "hole_mass_mₑ": 4.4, "hole_masses_by_direction_mₑ": {"at 15° from the normal to the ac plane": 2.0, "at 26° from [1−1−1]": 9.1, "at 15° from [101]": 16}, "hole_density_of_states_mass_mₑ": 7.9, "effective_density_of_valence_states_at_300_K_per_cm3": 5.5e+20, "distance_to_the_next_valence_band_of_its_spin_eV": 0.06}, "structure": {"cell": {"a": 3.028, "b": 6.004, "c": 6.659, "alpha": 106.6, "beta": 90.33, "gamma": 104.31}, "sites": [["Mn", "2i", 0.1348, 0.2798, 0.3271], ["Ti", "2i", 0.3533, 0.7069, 0.1827], ["O", "2i", 0.0479, 0.0923, 0.8083], ["O", "2i", 0.282, 0.5692, 0.8673], ["O", "2i", 0.3491, 0.693, 0.4552]], "relaxed_in": "r²SCAN+U (U = 1.7 eV on Mn and 1.4 eV on Ti)", "starting_structure": "a calculated one from the Alexandria database"}, "ground_state": {"method": "r²SCAN+U", "program": "dft", "energy_above_hull_meV_per_atom": 61, "magnetic_order": "antiferromagnetic"}, "notes_on_the_results": {"notes": ["The magnetic cell is twice as large as the crystal's primitive cell. That folds the bands, so the next band can be the same one, brought from another wavevector.", "The remaining notes are on the crystal's structure and ground state.", "The crystal lies 61 meV per atom above another structure of this formula, a measured one (COD 9007384) in space group R-3."], "on_the_method": {"known_error": "We have no test on magnets or on bands as narrow as its electrons' and holes', whose masses depend strongly on the functional and the U, and whose real carriers often hop as small polarons."}}, "run_times": {"this_property": ["r²SCAN+U single point with band energies, 6 runs (20 atoms, 180 k-points, spin-polarised): from 24 s (bands at 123 k-points) to 1.7 min (bands at 291 k-points) on 16 vCPUs (Intel Xeon), summing to 5.4 min.", "BoltzTraP2, band interpolation and Boltzmann transport (20 atoms, 18 bands, 488 irreducible k-points): 14 s on 4 vCPUs (Intel Xeon).", "Together these used 88 vCPU-minutes."]}}